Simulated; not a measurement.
{"film": "amorphous In–Zn oxide (In:Zn = 2:1)", "defect": "an oxygen vacancy", "method": "Plane-wave PAW DFT in VASP 6.6.1, with the potentials In_d, Ga_d_GW, Zn, O and H, at 450 eV, in a periodic amorphous cell of about 72 metal atoms, made self-consistent at the one k-point (¼, ¼, ¼). Each run begins with a rough one in PBEsol, which in a charged cell gives a BRMIX warning, as it starts from neutral atoms. Every run is a single point at a structure that r²SCAN relaxed in our DFT code, in a cell that a learned potential had quenched. A defect's structure is a minimum from a search about one site. It needn't be the lowest there, nor its charge the stable one. The cell has one defect for about 100 O, and a uniform background cancels any charge. Its O are matched to the perfect film's by the least movement, which also names any vacant site, and a distance from the defect is from the nearest of that site and its H. r²SCAN and LAK are meta-GGAs, and HSE06 is a screened hybrid. A shift is a core electron's binding energy, as XPS sees it, less its element's mean in the perfect cell. An initial-state shift has no hole, and is that of the depth of r²SCAN's 1s level, for the metals too. A shift with the hole comes from the cost in total energy of taking an electron from one atom's O 1s, In 3d, Ga 2p or Zn 2p shell and out of the cell, while the valence electrons relax, without spin, and the atoms and the other core electrons are held. That cost less the 1s level's depth is set against its mean over eight O, or two atoms of that metal, drawn at random from the perfect cell, and the difference is added to the initial-state shift. A defect's cell is aligned with the perfect one on the levels of the half of the atoms that lie furthest from the defect. The atoms described are any hydroxyl's O, the nearest metal to any H on metal and, where electrons are trapped, the nearby metal or pair of metals whose spheres gain most s electrons in r²SCAN. Beside an H, those must also match the metals that hold the electrons in our DFT code. If that leaves no O or no metal, the most changed one is added, which is that within 4 Å whose 1s level the defect moves most, up or down. In, Ga and Zn count as bonded to O within 2.65, 2.35 and 2.5 Å, and to H within 2.45, 2.2 and 2.25, and H to O within 1.3.", "film's_making": "The film is modelled by 8 cubic, periodic and stoichiometric cells of 168 atoms, with no surface and no hydrogen of their own. A learned potential cooled each from a melt, at 30 K/ps from 1,900 to 700 K, at no pressure. Most compositions were cooled more slowly, but those like this one then tend to crystallise. r²SCAN relaxed the cells to zero pressure, though a cube keeps a shear stress of about 1 GPa, and aged them: it put a vacancy (neutral, and +2) or a proton at each O, or a hydride beside each metal atom, relaxed, undid that and relaxed again, and kept any form that was over 0.04 eV lower with no O–O or metal–metal bond. A wider search can still find lower ones. A sputtered or ALD film isn't made so, and its structure may differ.", "known_errors": "An initial-state shift can have the wrong sign beside a defect: in our first 450 or so defects, r²SCAN's hole added 0.4 to 1.0 eV at a hydroxyl, and took 0.3 to 1.0 eV from a metal with trapped electrons, 0.2 ± 0.1 from a hydride's metal and 0.1 ± 0.2 from an O beside a vacancy. Beside a charged defect that was alone, with no free carriers, the shifts would be roughly 0.2 eV higher for each positive charge and lower for each negative one, which can be 100% of them, and that isn't added. The few drawn atoms leave the zero of the shifts with a hole unsure by about 0.04 eV, or 8% of a shift of 0.5 eV. In five defects' cells, a cutoff of 600 eV or four k-points moved r²SCAN's shifts by at most 0.01 eV, or 2% of their mean size. Between gases, such shifts were within about 5% of those of PySCF with all electrons, though each metal had only two or three gases. No larger cell was tried, and no second code has repeated a film.", "lab_check": "Against hydroxyls' measured O 1s shifts in eight crystalline hydroxides and oxyhydroxides, r²SCAN's were 14% (0.16 eV) off on average, mostly too small, which passes our bar of 25%. LAK's and HSE06's were 12% off. In amorphous InGaZnO₄, ZnGa₂O₄ and ZnAl₂O₄, seven separations of O 1s from a metal's line, less the same in that metal's own oxide, were 92% (0.23 eV) off in r²SCAN, which misses that bar, though the sources themselves scatter by 0.1 to 0.3 eV. The shifts of metal–metal bonds in GaSe and InSe had the right sign and were 33% too small, but are too few for a test. No shift at a vacancy or a hydride was checked.", "series": "XPS shifts: oxygen vacancies in amorphous In–Zn oxide (In:Zn = 2:1)", "cell": {"name": "cell 4, site 82", "atoms_with_no_defect": "In48 Zn24 O96", "side_Å": 13.02, "film's_density_g/cm³": 6.48}, "charge": "+2", "metals_about_the_vacant_site_in_the_perfect_film": "In3", "atoms_within_4_Å_of_the_defect_or_described_below,_by_their_numbers_in_this_cell,_xyz_in_Å": "the vacant site: 0.00 0.00 0.00; O 121: -1.53 1.02 -0.46; O 104: 0.25 -1.44 -1.33; O 161: 0.71 0.06 1.86; In 41: 1.50 -1.29 0.33; In 12: -0.29 1.74 1.03; In 18: -0.06 0.98 -2.02; O 129: 1.17 2.34 -0.51; O 74: 3.01 0.04 -0.45; In 19: -1.81 -2.07 -1.94; O 136: -2.78 -1.93 -0.07; In 10: -3.40 0.16 -0.10; O 107: -1.67 -0.24 -3.10; O 82: 1.58 0.31 -3.15; O 108: -1.77 1.46 2.72; O 86: 1.86 -2.67 1.86; In 14: -0.48 0.05 3.75; In 27: 1.05 -1.79 -3.33", "atoms": [{"line": "O 1s of atom 104", "is": "the most changed O within 4 Å", "neighbours_(and_how_many_O_each_metal_has)": "In at 2.08 Å (5 O), In at 2.18 Å (5 O), In at 2.24 Å (6 O), In at 2.53 Å (6 O)", "from_the_defect_Å": 1.98, "in_the_perfect_film": "In at 2.08 Å (5 O), In at 2.08 Å (5 O), In at 2.18 Å (6 O)", "moved_from_there_Å": 0.98, "initial-state_shift_in_r²SCAN_eV": 0.3, "of_which_the_change_from_the_perfect_film_eV": 0.51, "shift_with_the_hole_eV": {"r²SCAN": 0.17, "LAK": 0.21, "HSE06": 0.19}}, {"line": "In 3d of atom 18", "is": "the most changed metal within 4 Å", "neighbours": "O at 2.08, 2.11, 2.14, 2.29, 2.38 and 2.53 Å; nearest metal In at 3.15 Å", "from_the_defect_Å": 2.24, "in_the_perfect_film": "O at 2.05, 2.09, 2.14 and 2.17 Å; nearest metal In at 3.16 Å", "moved_from_there_Å": 0.22, "initial-state_shift_in_r²SCAN_eV": -0.03, "of_which_the_change_from_the_perfect_film_eV": -0.31, "shift_with_the_hole_eV": {"r²SCAN": -0.13, "LAK": -0.12, "HSE06": -0.11}}], "other_atoms_within_4_Å": {"columns": "the atom (and its neighbours), its distance from the defect in Å, its initial-state shift in r²SCAN, and the change in that from the perfect film, in eV", "rows": ["O 121 (In3, was In2Zn) 1.90 0.06 0.18", "O 161 (In3, was In4) 2.00 0.00 0.21", "In 41 (5 O) 2.00 0.33 0.21", "In 12 (5 O, was 6 O) 2.04 0.00 0.17", "O 129 (In3Zn, was In2Zn2) 2.66 -0.06 0.07", "O 74 (In4) 3.04 -0.06 -0.03", "In 19 (6 O) 3.37 0.07 0.14", "O 136 (In3Zn) 3.38 -0.16 -0.29", "In 10 (5 O) 3.40 0.00 -0.09", "O 107 (In4) 3.53 0.16 -0.18", "O 82 (In3Zn) 3.54 -0.35 -0.38", "O 108 (In4) 3.56 0.23 0.27", "O 86 (In4) 3.75 0.01 -0.23", "In 14 (5 O, was 6 O) 3.78 -0.04 0.18", "In 27 (5 O) 3.92 0.16 -0.11"]}, "initial-state_shifts_in_r²SCAN_of_the_cell's_95_O": {"mean_change_from_the_perfect_film_of_the_10_within_4_Å_eV": 0.01, "greatest_eV": {"here": 0.58, "at_the_same_sites_in_the_perfect_film": 0.6}, "number_over_+0.8_eV": {"here": 0, "at_the_same_sites_in_the_perfect_film": 0}}, "rough_addition_to_the_shifts_beside_the_defect_if_it_were_alone,_with_no_background_or_free_carriers,_as_a_point_charge_in_the_film's_calculated_static_permittivity_eV": 0.36, "mean_seconds_for_one_hole_on_16_vCPUs,_with_the_last_two_starting_from_r²SCAN's_orbitals": {"the start in PBEsol": 316, "r²SCAN": 654, "LAK": 758, "HSE06": 2789}, "run_times": ["r²SCAN ground state, with core levels and field gradients, in VASP, 2 runs (167 to 168 atoms): 565 to 707 s each on 16 vCPUs (AMD EPYC, Intel Xeon).", "single points with a core hole in r²SCAN, then LAK, then HSE06, in VASP, 2 runs (167 atoms): 2,999 to 6,041 s each on 16 vCPUs (Intel Xeon).", "LAK ground state, with core levels and field gradients, in VASP (167 atoms): 608 s on 16 vCPUs (Intel Xeon).", "HSE06 ground state, with core levels and field gradients, in VASP (167 atoms): 2,534 s on 16 vCPUs (AMD EPYC)."]}